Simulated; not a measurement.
{"formula": "RbPt4O8", "space_group": "R-3m", "property": "Bader charges", "method": {"name": "r²SCAN, with Bader's analysis of the density", "program": "our DFT code", "known_error": "In our tests on over 100 crystals, our DFT code's and VASP's mean charges of an element differed by 0.01 e in the median, and by about 0.3 e at most, in perchlorates, where our DFT code's match a calculation with all the electrons."}, "notes": ["Sites are numbered by element in the order of the structure's list, and are given only where an element's atoms differ by 0.05 e or more.", "A Bader charge is not an oxidation state: in a salt it's usually smaller, and in an alloy it also counts how the atoms share the space.", "Our own script averages the atoms' charges, and gives any maximum of the density on a bond between two like atoms of a non-metal or metalloid to those atoms.", "Electrons between the atoms, as in an electride, count as an atom's unless the density has a maximum there.", "The values leave out spin–orbit coupling.", "The remaining notes are on the crystal's structure and ground state.", "Without a U, r²SCAN can turn an insulating oxide or halide with moments into a metal.", "r²SCAN can give a metal moments that are too large, or that the real one lacks, and can choose the wrong order."], "caution": "The crystal's structure or ground state is in some doubt; see the notes after the results.", "structure": {"cell": {"a": 6.31, "c": 19.77}, "sites": [["Rb", "3a", 0, 0, 0], ["Pt", "3b", 0, 0, 0.5], ["Pt", "9d", 0.5, 0, 0.5], ["O", "6c", 0, 0, 0.2124], ["O", "18h", 0.1693, 0.8307, 0.118]], "relaxed_in": "r²SCAN", "starting_structure": "a calculated one from the Alexandria database"}, "values": {"mean_charges_e": {"Rb": 0.92, "Pt": 1.49, "O": -0.86}, "charges_of_unlike_sites_e": {"Pt1": 1.57, "Pt2": 1.46}, "mean_basin_volumes_Å3": {"Rb": 27.1, "Pt": 14.4, "O": 13.1}}, "ground_state": {"method": "r²SCAN", "program": "our DFT code", "energy_above_hull_meV_per_atom": 62, "magnetic_order": "ferromagnetic", "kind_of_order_is_decided_in_this_method": false}, "notes_on_the_results": {"notes": ["The basins leave out 17% of the cell, where the density is under 0.001 electrons per bohr³.", "The remaining notes are on the crystal's structure and ground state.", "The magnetic order is undecided, since the lowest states are too close to rank with confidence.", "The ground state's Fermi level lies about 0.1 eV above a gap of about 1.8 eV, with 1 electron between them for every 13 atoms."]}, "run_times": {"this_property": ["Our DFT code, r²SCAN single point with Bader charges (13 atoms, 8×8×8 k-mesh, spin-polarised): 24 s on 16 vCPUs (Intel Xeon)."]}}